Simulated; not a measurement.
{"formula": "LaCrSb3", "space_group": "Pbcm", "property": "relaxed structure and formation energy", "method": {"name": "r²SCAN+rVV10", "program": "dft", "known_error": "On compounds with a large volume per atom in our tests, it missed measured formation enthalpies by 0.06 eV per atom and volumes by 1.7% on average. Its competing phases and elements may have used one too. Put on one zero, their energies agreed within 0.13 meV per atom in nine of ten, but about one magnetic run in fifty ended in another state."}, "notes": ["A learned potential took the relaxation's first steps, and DFT finished it. No distortion of lower symmetry was looked for, except any that an order of spins or orbitals brings, so the crystal may be unstable against one.", "The values with spin–orbit coupling rest on a further run, with no atom moved and the spins started along c. All the others leave it out.", "The hull is built from a list of measured and predicted phases of these elements, in the same method. Most of those were relaxed by a learned potential and then loosely by DFT, which in a few left the potential's cell as it was.", "In our tests the cohesive energies of 22 transition metals missed by 0.4 eV per atom on average, and a compound carries its elements' errors in proportion.", "The states at the Fermi level are averaged over about 0.1 eV.", "A label such as Sb1 counts that element's sites, in the structure's order.", "Our list of phases has no other structure of this formula, so none was compared.", "r²SCAN puts the magnetic metals Cr, Fe and Co too low in energy beside many of their compounds, so one that has been made can seem unstable, most of all where that element is among its competing phases. In our tests, the formation energies of CoSb, Co₂P, Zr₂Co, HfCo₂, FeGe, FeSi and Cr₃Si lay about 0.1 to 0.2 eV per atom above measured ones, but those of Pt's alloys with Cr or Fe (CrPt₃, FePt, FePt₃ and Fe₃Pt) lay about as far below.", "r²SCAN+rVV10 can give a metal moments that are too large, or that the real one lacks, and can choose the wrong order."], "caution": "Some of these results are doubtful; see the notes after them.", "values": {"formation_energy_eV_per_atom": -0.66, "energy_above_hull_meV_per_atom": 25, "cohesive_energy_eV_per_atom": 3.93, "band_gap_eV": 0.0, "states_at_fermi_level_per_eV_per_atom": 0.43, "unenhanced_sommerfeld_coefficient_mJ_per_K2_per_mol_of_atoms": 1.01, "density_g_per_cm3": 7.13, "volume_Å3_per_atom": 25.89, "magnetic_order": "antiferromagnetic", "kind_of_order_is_decided_in_this_method": true, "net_moment_μB_per_formula_unit": 0.0, "formation_energy_with_spin_orbit_eV_per_atom": -0.662, "band_gap_with_spin_orbit_eV": 0.0, "states_at_fermi_level_with_spin_orbit_per_eV_per_atom": 0.43, "dimensions_of_bonding": 3, "is_polar": false, "nearest_neighbours_Å": {"Cr–Sb": 2.73, "Sb–Sb": 3.09, "La–Sb": 3.32}, "neighbours": {"La": "9 Sb at 3.32 to 3.37 Å", "Cr": "6 Sb (2 at 2.73, 2 at 2.74 and 2 at 2.79 Å) and 2 Cr at 3.09 Å", "Sb1": "4 Sb (2 at 3.09 and 2 at 3.12 Å) and 4 La at 3.37 Å", "Sb2": "2 Cr at 2.79 Å (67° apart), 1 Sb at 3.21 Å and 4 La (2 at 3.32, 1 at 3.33 and 1 at 3.37 Å)", "Sb3": "4 Cr (2 at 2.73 and 2 at 2.74 Å), 1 Sb at 3.21 Å and 1 La at 3.35 Å"}, "shortest_distances_of_other_pairs_Å": {"La–Cr": 3.68}, "lowest_mixture_of_other_formulas": [{"formula": "LaSb2", "space_group": "Cmce", "share_of_atoms": 0.6, "formation_energy_eV_per_atom": -1.043, "structure_is_from": "the Materials Project"}, {"formula": "CrSb", "space_group": "P6_3/mmc", "share_of_atoms": 0.4, "formation_energy_eV_per_atom": -0.148, "structure_is_from": "the Materials Project"}], "energy_above_that_mixture_meV_per_atom": 25}, "measured": ["The measured magnetic order is ferromagnetic, canted, with 36° between neighbouring spins, at 10 K, by neutron diffraction, on a single crystal (Granado et al., arXiv:cond-mat/0207652, 2002).", "The measured net moment is about 1.61 μB per formula unit, in 5 T along the easy axis, at 2 K, by SQUID magnetometry, on a single crystal (Lin et al., arXiv:1311.1186, 2013).", "The measured Curie temperature is 126 K, by neutron scattering (quoted by Ito et al., arXiv:cond-mat/0507314, 2005).", "The measured Weiss temperature is about 141 K, a mean over directions, from the magnetic susceptibility, on a single crystal (Lin et al., arXiv:1311.1186, 2013).", "The measured bulk modulus is 79.8 GPa, at 300 K, by x-ray diffraction under pressure, on a powder (Brubaker et al., arXiv:2005.11356, 2020).", "The measured slope of the bulk modulus with pressure is 3.85, at 300 K, by x-ray diffraction under pressure, on a powder (Brubaker et al., arXiv:2005.11356, 2020).", "A real order can be non-collinear, or repeat over a longer distance than any of the few arrangements that are calculated.", "A measured moment includes the orbital part, which a calculation without spin–orbit coupling leaves out.", "Measured: band gap 0 eV (metallic, no gap).", "Measured: net moment 0.322 μB/atom (roughly, in 5 T along the easy axis, at 2 K, by SQUID magnetometry, on a single crystal).", "Measured: saturation moment per atom 0.324 μB (single crystal, SQUID magnetization)."], "structure": {"cell": {"a": 13.405, "b": 6.248, "c": 6.183}, "sites": [["La", "4d", 0.1904, 0.004, 0.25], ["Cr", "4c", 0.5901, 0.25, 0], ["Sb", "4c", 0.9987, 0.25, 0], ["Sb", "4d", 0.2814, 0.5006, 0.25], ["Sb", "4d", 0.4356, 0.1083, 0.25]], "relaxed_in": "r²SCAN+rVV10", "before_relaxation": {"source": "a calculated one from the Materials Project", "space_group": "Pbcm", "cell": {"a": 13.383, "b": 6.219, "c": 6.324}, "sites": [["La", "4d", 0.1895, 0.0041, 0.25], ["Cr", "4c", 0.5904, 0.25, 0], ["Sb", "4c", 0.9985, 0.25, 0], ["Sb", "4d", 0.2831, 0.4998, 0.25], ["Sb", "4d", 0.4367, 0.1063, 0.25]]}}, "notes_on_the_results": {"notes": ["The formation energy is relative to double hcp La, antiferromagnetic bcc Cr and rhombohedral Sb.", "The relaxed crystal is itself among the listed phases, one from the Materials Project, and the Materials Project or the COD lists a sample in its space group.", "In its magnetic order, a distortion shifts atoms by up to 0.08 Å, which is averaged out in the structure that is given."]}, "run_times": {"relaxation_and_ground_state": ["r²SCAN+rVV10 single point (20 atoms, 18 k-points, spin-polarised): 25 s on 4 vCPUs (AMD EPYC).", "r²SCAN+rVV10 single point, 25 runs (spin-polarised): from 16 s (20 atoms, 120 k-points, light settings) to 1.7 min (40 atoms, 80 k-points) on 16 vCPUs (AMD EPYC), summing to 18 min.", "r²SCAN+rVV10 relaxation, 5 runs (spin-polarised): from 56 s (20 atoms, 180 k-points, 5 steps) to 2.9 min (40 atoms, 80 k-points, 8 steps) on 16 vCPUs (AMD EPYC), summing to 8.4 min.", "r²SCAN+rVV10 single point with band energies (40 atoms, 80 k-points, bands at 65 k-points, spin-polarised): 5.2 min on 16 vCPUs (AMD EPYC).", "r²SCAN+rVV10 single point with density of states (40 atoms, 32 k-points, 256-point k-mesh for the density of states, spin-polarised): 2.7 min on 16 vCPUs (AMD EPYC).", "r²SCAN+rVV10+SOC single point with density of states (40 atoms, 32 k-points, 256-point k-mesh for the density of states): 1.8 h on 16 vCPUs (AMD EPYC).", "Together these used 39 vCPU-hours."]}}